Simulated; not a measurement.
{"formula": "Ba2AuN", "space_group": "R-3m", "property": "Seebeck coefficient against doping and temperature", "of": {"carriers": "electrons"}, "method": {"name": "Boltzmann equation at a constant relaxation time, on HSE06's bands with spin–orbit coupling, as our own script fitted them to its levels and r²SCAN's", "program": "The DFT code and BoltzTraP2 26.3.1", "known_error": "In our tests on 16 doped crystals with gaps under 1 eV in r²SCAN, it missed 66 measured coefficients by 20 μV/K in the median, and nine in ten by under 70."}, "notes": ["BoltzTraP2 interpolated the bands from 388 k-points that symmetry leaves distinct, and misses further points near the edges by about 1 meV.", "Each mass is that of one parabolic band with as many electrons and the same conductivity or Seebeck coefficient. Those are of the electrons alone, and count the undoped crystal's own among them.", "The values without an axis are for grains of all orientations side by side.", "While one sign of carrier conducts, the coefficient depends on how the relaxation time changes with energy, and not on its length. The second set of values has scattering in proportion to the density of states, which in doped crystals missed measurements by more, nearly always falling short, and sometimes had the wrong sign.", "The highest power factor is sought among the dopings of 10¹⁷ to 10²¹ per cm³ that give the coefficient the carriers' own sign, and leave the Fermi level within 0.5 eV of the gap.", "Doping only moves the Fermi level in the static crystal's bands, which is crude at 10²¹ per cm³. Phonon drag and polarons are left out, and whether the crystal can be so doped or so heated isn't calculated."], "caution": "Some of these results are doubtful; see the notes after them.", "values": {"net_doping_per_cm3": [1e+18, 1e+19, 1e+20, 1e+21], "seebeck_coefficient_microvolt_per_K": {"300 K": [-432, -239, -86, -28], "600 K": [-528, -332, -155, -55], "900 K": [-473, -391, -208, -81]}, "seebeck_coefficient_with_scattering_by_density_of_states_microvolt_per_K": {"300 K": [-376, -188, -49, -3], "600 K": [-467, -271, -98, -7], "900 K": [-490, -323, -139, -15]}, "seebeck_coefficient_by_axis_microvolt_per_K": {"a": {"300 K": [-432, -240, -87, -29], "600 K": [-530, -334, -156, -58], "900 K": [-490, -394, -210, -85]}, "c": {"300 K": [-428, -236, -83, -24], "600 K": [-523, -327, -149, -45], "900 K": [-418, -382, -199, -63]}}, "conductivity_over_relaxation_time_1e18_per_ohm_m_s": {"300 K": [0.11, 1.1, 9.7, 65], "600 K": [0.098, 0.97, 9.1, 64], "900 K": [0.12, 0.88, 8.3, 61]}, "conductivity_over_relaxation_time_by_axis_1e18_per_ohm_m_s": {"a": {"300 K": [0.12, 1.2, 11, 77], "600 K": [0.11, 1.1, 10, 75], "900 K": [0.13, 1.0, 9.6, 73]}, "c": {"300 K": [0.081, 0.79, 6.9, 42], "600 K": [0.071, 0.7, 6.3, 40], "900 K": [0.085, 0.62, 5.7, 37]}}, "undoped_seebeck_coefficient_microvolt_per_K": {"600 K": -316, "900 K": -245}, "undoped_seebeck_coefficient_with_scattering_by_density_of_states_microvolt_per_K": {"600 K": -748, "900 K": -515}, "undoped_seebeck_coefficient_by_axis_microvolt_per_K": {"a": {"600 K": -388, "900 K": -296}, "c": {"600 K": -129, "900 K": -105}}, "undoped_conductivity_over_relaxation_time_1e18_per_ohm_m_s": {"600 K": 0.0018, "900 K": 0.066}, "undoped_conductivity_over_relaxation_time_by_axis_1e18_per_ohm_m_s": {"a": {"600 K": 0.0019, "900 K": 0.073}, "c": {"600 K": 0.0015, "900 K": 0.053}}, "undoped_carriers_of_each_sign_per_cm3": {"600 K": 1.3e+16, "900 K": 5.5e+17}, "fermi_level_above_the_conduction_band_bottom_eV": {"300 K": [-0.06, 0.0, 0.11, 0.41], "600 K": [-0.19, -0.07, 0.09, 0.4], "900 K": [-0.32, -0.16, 0.05, 0.38]}, "conductivity_mass_in_electron_masses": {"300 K": [0.26, 0.26, 0.29, 0.43], "600 K": [0.29, 0.29, 0.31, 0.44], "900 K": [0.32, 0.32, 0.34, 0.46]}, "seebeck_mass_in_electron_masses": {"300 K": [0.62, 0.62, 0.65, 0.92], "600 K": [0.65, 0.66, 0.69, 0.93], "900 K": [0.71, 0.71, 0.74, 0.94]}, "highest_power_factor_over_relaxation_time_1e10_W_per_m_K2_s": {"300 K": 7.8, "600 K": 22, "900 K": 42}, "doping_at_that_power_factor_per_cm3": {"300 K": 4e+19, "600 K": 2e+20, "900 K": 4e+20}, "seebeck_coefficient_at_that_power_factor_microvolt_per_K": {"300 K": -131, "600 K": -122, "900 K": -119}, "gap_of_these_bands_eV": 0.93}, "structure": {"cell": {"a": 4.027, "c": 23.524}, "sites": [["Ba", "6c", 0, 0, 0.23], ["Au", "3a", 0, 0, 0], ["N", "3b", 0, 0, 0.5]], "relaxed_in": "r²SCAN+rVV10", "starting_structure": "a calculated one from the Alexandria database"}, "ground_state": {"method": "r²SCAN+rVV10", "program": "dft", "energy_above_hull_meV_per_atom": 39, "magnetic_order": "none"}, "notes_on_the_results": {"notes": ["The bands are r²SCAN's, corrected by a fit to HSE06's own levels at 58 k-points. Near the edges the fit misses a point that is left out of it by about 1 meV, on average.", "The bands have a gap of 0.93 eV, against a gap of 0.65 eV in r²SCAN with spin–orbit coupling.", "Within 0.3 eV of their bottom, the conduction bands have minima at the zone-boundary point k = (0.5, 0, 0.5) (3 valleys) and at the zone-boundary point k = (0, 0, 1.5) (one valley, 0.24 eV higher). Here k is in the reciprocal axes of the conventional cell. Valleys with a barrier of under 15 meV between them count as one.", "The undoped crystal's own electrons and holes change the coefficient by 10 μV/K or more up to 10¹⁸ per cm³ at 900 K, and the second set's often at heavier doping and lower temperature too. Those values hang on the gap, and on giving electrons and holes the same relaxation time.", "The undoped values hang on the gap, and the coefficient above all on the assumption that electrons and holes have the same relaxation time. At 600 K they hold only for a perfect crystal, since a real one's defects can outnumber so few carriers. At 300 K the gap is too wide for the sums to give them.", "The remaining notes are on the crystal's structure and ground state.", "At its size, the gap in r²SCAN+rVV10 is typically 20 to 40% too narrow, by our tests, and can be under half the real one."]}, "run_times": {"this_property": ["r²SCAN single point, 2 runs (4 atoms): 8 s (100 k-points) and 9 s (392 k-points) on 4 vCPUs (AMD EPYC).", "r²SCAN single point with band energies, 3 runs (4 atoms, 242 k-points): from 7 s (bands at 19 k-points) to 14 s (bands at 150 k-points) on 4 vCPUs (AMD EPYC), summing to 30 s.", "r²SCAN+SOC single point with band energies, 5 runs (4 atoms, 196 k-points): from 20 s (bands at 10 k-points) to 32 s (bands at 32 k-points) on 4 vCPUs (Intel Xeon), summing to 2.1 min.", "r²SCAN+SOC single point with band energies, 2 runs (4 atoms, 196 k-points): 12 s (bands at 126 k-points) and 18 s (bands at 236 k-points) on 16 vCPUs (Intel Xeon).", "Gaussian-process model of a hybrid's correction to the bands, 3 runs: 1 to 2 s each on 4 vCPUs (AMD EPYC), summing to 4 s.", "HSE06+SOC single point with band energies, 2 runs (4 atoms, 64 k-points, light settings): 41 s (bands at 28 k-points) and 80 s (bands at 20 k-points) on 16 vCPUs.", "BoltzTraP2, band interpolation and Boltzmann transport (4 atoms, 4 bands, 388 irreducible k-points): 17 s on 4 vCPUs (AMD EPYC).", "BoltzTraP2, band interpolation and search for valleys (4 atoms, 4 bands, 388 irreducible k-points): 16 s on 4 vCPUs (AMD EPYC).", "Together these used 54 vCPU-minutes."]}}